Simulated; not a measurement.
{"formula": "Zn4TeSe3", "space_group": "P-43m", "property": "pair of antisites", "of": {"defect": "Te and Zn on each other's sites", "charge": 0}, "method": {"name": "r²SCAN+rVV10 supercell, relaxed in a fixed cell", "program": "dft", "known_error": "It wasn't checked against measurement; in seven tests a larger cell changed it by up to 0.34 eV, and may change it by more where the two atoms aren't neighbours or leave their sites."}, "notes": ["Two nearby atoms of unlike elements, from among Te and Zn, were exchanged in a supercell of 64 atoms that repeats every 11.5 Å, and all atoms were relaxed in the fixed cell.", "Only the neutral defect was calculated, though in a crystal with a gap a charged one may cost less.", "The values leave out spin–orbit coupling.", "The remaining notes are on the crystal's structure and ground state.", "The gap in r²SCAN+rVV10 is typically 20 to 30% too narrow, by our tests.", "With spin–orbit coupling a gap in r²SCAN+rVV10 is usually too narrow, so it needn't be nearer the real one than the gap without."], "values": {"energy_to_exchange_two_nearby_atoms_eV": 5.79}, "structure": {"cell": {"a": 5.754}, "sites": [["Zn", "4e", 0.2591, 0.2591, 0.2591], ["Te", "1a", 0, 0, 0], ["Se", "3c", 0, 0.5, 0.5]], "relaxed_in": "r²SCAN+rVV10", "starting_structure": "an ordered model of a disordered alloy, made by putting other elements into a structure from the Materials Project or the Crystallography Open Database and relaxing it with the learned potential PET-OMat"}, "ground_state": {"method": "r²SCAN+rVV10", "program": "dft", "energy_above_hull_meV_per_atom": 20, "magnetic_order": "none"}, "notes_on_the_results": {"notes": ["The pair is Te–Zn (2.58 Å), whose exchange takes 5.79 eV.", "The mean distance to the atoms that were nearest to each site goes from 2.58 to 2.49 Å with Zn on Te's site (1 Te and 3 Zn) and from 2.49 to 2.75 Å with Te on Zn's site (1 Zn and 3 Se, which end at 2.53 to 2.82 Å).", "It has a moment of 2.00 μB. The crystal's gap in r²SCAN+rVV10 is 1.57 eV, and the swap leaves 2.0 electrons in it, about 0.9 eV above the valence band. Its empty levels lie down to about 0.2 eV under the conduction band, and further filled levels lie up to about 0.2 eV above the valence band.", "A learned potential (PET-OMat) gave DFT its first guess, and found no other low minimum by pushing the atoms around this pair, leaving aside any in which it goes back."]}, "run_times": {"this_property": ["The learned potential PET-OMat, relaxations of a supercell with an antisite pair (64 atoms, 1 defect position): 34 s on 16 vCPUs (AMD EPYC).", "r²SCAN+rVV10 relaxation in a fixed cell, 3 runs (64 atoms, 4 k-points): from 23 s (4 steps) to 41 s (spin-polarised, 4 steps) on 16 vCPUs (AMD EPYC), summing to 88 s.", "r²SCAN+rVV10 single point, 5 runs (64 atoms, spin-polarised): from 26 s (4 k-points) to 2.8 min (3×3×3 k-mesh) on 16 vCPUs (AMD EPYC), summing to 5.2 min.", "r²SCAN+rVV10 single point (8 atoms, 6×6×6 k-mesh): 14 s on 4 vCPUs (AMD EPYC).", "Together these used 2.0 vCPU-hours.", "Its runs, timed or not, include those on the perfect crystal."]}}